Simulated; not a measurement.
{"formula": "Y2Zr8O19", "space_group": "P-4m2", "property": "large polarons", "method": {"name": "r²SCAN, by Fröhlich's model and Feynman's solution of it, from the band masses, the Born charges and the vibrations at Γ", "program": "dft", "known_error": "In our tests on six simple semiconductors and halides, the electrons' coupling lay within 20% of the value that follows from measurements in five (listed by Devreese, arXiv:cond-mat/0004497) and was half of it in CuCl (whose measured phonon we took from memory), and holes, edges of d or f bands and compounds of Pb, Bi or Po weren't tested."}, "notes": ["Masses are in electron masses, at the polar phonons' energy from each band edge, and α is the Fröhlich coupling. The model leaves out short-range forces, which can trap a carrier whatever its α.", "Here k is in the reciprocal vectors of the cell that is given.", "The remaining notes are on the crystal's structure and ground state.", "The gap in r²SCAN is typically 20 to 30% too narrow, by our tests."], "caution": "Some of these results are doubtful; see the notes after them.", "structure": {"cell": {"a": 3.623, "c": 26.03}, "sites": [["Y", "2g", 0, 0.5, 0.4415], ["Zr", "2g", 0, 0.5, 0.0488], ["Zr", "2g", 0, 0.5, 0.2454], ["Zr", "2g", 0, 0.5, 0.6555], ["Zr", "2g", 0, 0.5, 0.8532], ["O", "1a", 0, 0, 0], ["O", "1b", 0.5, 0.5, 0], ["O", "1c", 0.5, 0.5, 0.5], ["O", "2e", 0, 0, 0.1017], ["O", "2e", 0, 0, 0.2028], ["O", "2e", 0, 0, 0.3031], ["O", "2e", 0, 0, 0.4022], ["O", "2f", 0.5, 0.5, 0.0942], ["O", "2f", 0.5, 0.5, 0.1898], ["O", "2f", 0.5, 0.5, 0.287], ["O", "2f", 0.5, 0.5, 0.3855]], "relaxed_in": "r²SCAN", "starting_structure": "a calculated one from the Alexandria database"}, "values": {"electron_frohlich_coupling": null, "electron_polaron_binding_meV": null, "electron_polaron_mass_m_e": null, "hole_frohlich_coupling": null, "hole_polaron_binding_meV": null, "hole_polaron_mass_m_e": null, "mean_longitudinal_polar_phonon_meV": null}, "ground_state": {"method": "r²SCAN", "program": "dft", "energy_above_hull_meV_per_atom": 103, "magnetic_order": "none"}, "notes_on_the_results": {"notes": ["A vibration at Γ is imaginary, at 54i cm⁻¹, so the crystal would distort. That vibration's kinetic energy is 85% O and 11% Zr.", "ε∞ is 4.94. What follows is for the undistorted crystal, and leaves out any vibration that stays imaginary with the long wave's own field. By the others, 1/ε∞ − 1/ε₀, as a mean over directions, is 0.176. The longitudinal polar modes that screen most lie between 45 and 87 meV. Of all this, only ε∞ counts as a value.", "Electrons, at A: the conductivity mass is 0.89, and α uses ⟨√m⟩² = 1.2. Summed over the polar modes, α is 2.64, and with a mean phonon of 73 meV the length √(ħ/2mω) is 6.6 Å. The polaron is bound by 199 meV, and its mass is 2.2. With the band's anisotropy, the coupling is taken to add to the polaron's mass as α = 3.93 would in a round band. By direction and band, the masses run from about 0.55 to 19 or more, so one mass stands for them only roughly. None of these numbers for the electrons counts as a value, since the crystal would distort.", "Holes, at a point near k = (0.08, 0, 0): the conductivity mass is 0.39, and α uses ⟨√m⟩² = 12. Summed over the polar modes, α is 8.52, and with a mean phonon of 72 meV the length √(ħ/2mω) is 2.1 Å. The polaron is bound by 763 meV, and its mass is 0.77. With the band's anisotropy, the coupling is taken to add to the polaron's mass as α = 3.17 would in a round band. By direction and band, the masses run from about 4.7 to 48 or more, so one mass stands for them only roughly. The polaron's binding and mass are unsure, since so strongly coupled a carrier may well trap itself and hop, which a large polaron's model doesn't describe. None of these numbers for the holes counts as a value, since the crystal would distort, and since in some directions their band turns back short of the energy at which its mass is fitted, which can make the conductivity mass several times too light."]}, "run_times": {"this_property": ["r²SCAN DFPT Γ-point phonons, permittivity and Born charges with their ground state (29 atoms, 64 k-points, further k-points of its own for the field's response): 3.7 min on 16 vCPUs (AMD EPYC).", "r²SCAN single point with band energies, 2 runs (29 atoms, 49 k-points): 16 s (bands at 49 k-points) and 40 s (bands at 99 k-points) on 16 vCPUs (AMD EPYC).", "r²SCAN single point with band energies (29 atoms, 49 k-points, bands at 1 k-point): 16 s on 4 vCPUs (AMD EPYC).", "Together these used 75 vCPU-minutes."]}}